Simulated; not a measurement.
{"formula": "PaIrS4", "space_group": "Cccm", "property": "relaxed structure and formation energy", "method": {"name": "r²SCAN", "program": "dft", "known_error": "On compounds of Pa to Cm in our tests, with or without rVV10, it missed over 50 measured formation enthalpies by 0.07 to 0.08 eV per atom and 147 volumes by 2.2% on average. Its competing phases and elements may have used any of our builds. Put on one zero, their energies agreed within 0.13 meV per atom in nine of ten, but about one magnetic run in fifty ended in another state."}, "notes": ["A learned potential took the relaxation's first steps, and DFT finished it. No distortion of lower symmetry was looked for, except any that an order of spins or orbitals brings, so the crystal may be unstable against one.", "The values with spin–orbit coupling rest on a further run, with no atom moved. All the others leave it out. With Pa to Cm we haven't tested the coupling's effect on the formation energy against measurement, and it can differ much between functionals and between programs.", "The hull is built from a list of measured and predicted phases of these elements, in the same method. Most of those were relaxed by a learned potential and then loosely by DFT, which in a few left the potential's cell as it was.", "In our tests the cohesive energies of 22 transition metals missed by 0.4 eV per atom on average, and a compound carries its elements' errors in proportion.", "In our tests the cohesive energies of Th to Cm missed by up to 1 eV per atom.", "A label such as S1 counts that element's sites, in the structure's order.", "Our list of phases has no other structure of this formula, so none was compared.", "Few compounds of Pa have been made, so a missing competing phase is likelier than usual.", "Protactinium has no stable isotope, so this crystal is radioactive."], "structure": {"cell": {"a": 7.687, "b": 9.59, "c": 7.274}, "sites": [["Pa", "4e", 0.25, 0.25, 0], ["Ir", "4a", 0, 0, 0.25], ["S", "8h", 0, 0.2532, 0.25], ["S", "8l", 0.2047, 0.9797, 0]], "relaxed_in": "r²SCAN", "before_relaxation": {"source": "a calculated one from the Alexandria database", "space_group": "Cccm", "cell": {"a": 7.694, "b": 9.598, "c": 7.315}, "sites": [["Pa", "4e", 0.25, 0.25, 0], ["Ir", "4a", 0, 0, 0.25], ["S", "8h", 0, 0.2536, 0.25], ["S", "8l", 0.2045, 0.9788, 0]]}}, "values": {"formation_energy_eV_per_atom": -1.207, "energy_above_hull_meV_per_atom": 33, "cohesive_energy_eV_per_atom": 5.43, "band_gap_eV": 0.92, "gap_is_direct": true, "least_direct_gap_eV": 0.92, "density_g_per_cm3": 6.83, "volume_Å3_per_atom": 22.34, "magnetic_order": "none", "formation_energy_with_spin_orbit_eV_per_atom": -1.216, "band_gap_with_spin_orbit_eV": 0.96, "least_direct_gap_with_spin_orbit_eV": 0.96, "dimensions_of_bonding": 3, "is_polar": false, "nearest_neighbours_Å": {"Ir–S": 2.41, "Pa–S": 2.62}, "neighbours": {"Pa": "6 S (2 at 2.62 and 4 at 2.65 Å) [PaS₆ octahedron, angles 85 to 95°]", "Ir": "6 S (4 at 2.41 and 2 at 2.43 Å) [IrS₆ octahedron, angles 82 to 99°]", "S1": "1 Ir at 2.43 Å and 2 Pa at 2.65 Å", "S2": "2 Ir at 2.41 Å and 1 Pa at 2.62 Å"}, "shortest_distances_of_other_pairs_Å": {"Pa–Ir": 3.57, "Ir–Ir": 3.64}, "lowest_mixture_of_other_formulas": [{"formula": "Pa2S5", "space_group": "C2/c", "share_of_atoms": 0.583, "formation_energy_eV_per_atom": -1.766, "structure_is_from": "Alexandria"}, {"formula": "Ir2S3", "space_group": "Pbcn", "share_of_atoms": 0.417, "formation_energy_eV_per_atom": -0.505, "structure_is_from": "the Materials Project"}], "energy_above_that_mixture_meV_per_atom": 33}, "notes_on_the_results": {"notes": ["Through its 6 S, Pa shares edges with 4 Ir, and corners with 4 Pa (Pa–S–Pa 179°). Through its 6 S, Ir shares edges with 4 Pa and 2 Ir.", "The formation energy is relative to tetragonal Pa, fcc Ir and orthorhombic S₈.", "No moments survive from a start with parallel spins.", "The band gap is direct, at Γ.", "At its size, the gap in r²SCAN is typically 20 to 40% too narrow, by our tests, and can be under half the real one."]}, "run_times": {"relaxation_and_ground_state": ["The learned potential PET-MAD, first guess at the structure, which DFT may not use (12 atoms): 11 s on 4 vCPUs (Intel Xeon).", "r²SCAN single point, 4 runs (12 atoms): from 16 s (48 k-points) to 24 s (192 k-points) on 4 vCPUs (Intel Xeon), summing to 82 s.", "r²SCAN relaxation (12 atoms, 60 k-points, 5 steps): 19 s on 4 vCPUs (Intel Xeon).", "r²SCAN single point with band energies (12 atoms, 96 k-points, bands at 95 k-points): 9 s on 16 vCPUs (AMD EPYC).", "r²SCAN single point with band energies, 3 runs (12 atoms, 96 k-points, bands at 10 k-points): 15 to 25 s each on 4 vCPUs (Intel Xeon), summing to 65 s.", "r²SCAN+SOC single point with band energies (12 atoms, 48 k-points, bands at 10 k-points): 11 s on 16 vCPUs (Intel Xeon).", "Together these used 17 vCPU-minutes."]}}